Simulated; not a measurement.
{"material": "amorphous Sr₀.₇Hf₀.₃O₁.₃ on GaN", "family": "amorphous insulators on GaN and silicon carbide", "design": {"channel": "GaN", "host": "Sr", "guest": "Hf", "share": 0.3, "nitrogen": 0}, "what": "one cell of amorphous Sr₀.₇Hf₀.₃O₁.₃", "formula": "Hf13Sr30O56", "method": "Quenched from the melt with the learned potential PET-MAD, which also gave the vibrations, and relaxed with its cell in r²SCAN (our DFT code). The gap with vibrations is from one snapshot, so its difference from the gap at rest is noisy. A gap is at Γ. It passes over one filled level for every 20 anions, and up to as many empty ones that are spread over fewer than ten atoms. Our DFT code is version 0.2.0, and VASP is version 6.6.1, in our patched build r10. PET-MAD gives forces in two ways, as the gradient of its energy and by a quicker direct prediction, which needn't agree with it. This cell was quenched with the gradient, and the glasses in the method's own check against measurements with the direct forces. The optical permittivity is from r²SCAN in VASP.", "check_against_measurements": {"summary": "Barriers for holes were compared with 18 photoemission values from three groups, mostly of simple oxides on GaN. A change of insulator within one group's values was 0.63 eV off, against 1.03 eV for predicting no change, but among the metal oxides alone it was hardly better than predicting no change. Barriers for electrons failed the same check (1.6 eV off, no better than no change), and oxynitrides, the interface's own dipole and the other properties are unchecked.", "properties": {"barrier for holes": {"bar": "missed, with an error in a change of 0.63 eV, where 0.5 was allowed and predicting no change gives 1.03", "least_change_taken_as_resolved": "0.65 eV"}}, "failed": {"barrier for electrons": "an error in a change of 1.63 eV, against a bar of 0.50 and 1.60 for predicting no change"}}, "known_limit": "Against 12 measured cases on GaN and SiC, ten of this method's conduction edges were within about 0.8 eV, as often high as low. MgO's was about 3 eV too low, and that of an oxide of Al and Ti 1.5 eV too high. So a change in the barrier for electrons between insulators was no better than predicting none.", "caveats": ["By our own rule, a cell is partly crystallised if its cations' strongest Bragg peak is over half a perfect crystal's. Glassy ones have 0.15 to 0.4 of it, and some lie between.", "The hybrid's gaps of these glasses can miss those of real films by about 2 eV either way. Silica's is 9.9 eV against a measured 8.9 (Afanas'ev and Stesmans, 2000), and MgO's barriers on GaN are 2.3 eV for holes and 0.1 for electrons, against a measured 1.2 and 2.8 (Supardan and colleagues, 2019)."], "quench_ps": 13.8, "partly_crystallised": false, "density_g_cm3": 5.656, "optical_permittivity_zz": 3.335, "gap_ev": {"r2scan": 2.986, "hse06": 3.945, "dielectric_dependent_pbe0": 5.099, "dielectric_dependent_pbe0_with_vibrations": 4.826}, "cations": {"Hf": {"anions_around": 5.308, "median_bond_angstrom": 2.052}, "Sr": {"anions_around": 5.9, "median_bond_angstrom": 2.552}}, "largest_force_left_ev_angstrom": 0.023, "structure_from_learned_potential": {"lattice_angstrom": [[12.024, 0.0, 0.0], [0.0, 12.024, 0.0], [0.0, 0.0, 12.024]], "sites_fractional": [["O", 0.0994, 0.9968, 0.2818], ["Sr", 0.932, 0.3492, 0.1987], ["O", 0.8618, 0.5242, 0.1611], ["O", 0.5164, 0.5874, 0.5357], ["Sr", 0.2964, 0.181, 0.6409], ["Sr", 0.9665, 0.7387, 0.6903], ["O", 0.6737, 0.1103, 0.89], ["Sr", 0.7274, 0.1188, 0.6846], ["O", 0.3362, 0.7496, 0.5156], ["O", 0.7459, 0.3355, 0.6123], ["Hf", 0.6088, 0.103, 0.3317], ["O", 0.8117, 0.7846, 0.1044], ["Sr", 0.9338, 0.1032, 0.3547], ["O", 0.3356, 0.2556, 0.4412], ["O", 0.7657, 0.6851, 0.3231], ["Hf", 0.6614, 0.6485, 0.4554], ["Hf", 0.5196, 0.1549, 0.892], ["Sr", 0.7468, 0.138, 0.0761], ["O", 0.7477, 0.0193, 0.2983], ["Sr", 0.445, 0.6652, 0.1245], ["O", 0.8032, 0.8103, 0.8135], ["O", 0.8415, 0.9208, 0.6104], ["Sr", 0.0284, 0.0296, 0.6448], ["Hf", 0.899, 0.6766, 0.1969], ["O", 0.2822, 0.6695, 0.2896], ["O", 0.2552, 0.1506, 0.1898], ["O", 0.2647, 0.5412, 0.8266], ["O", 0.0305, 0.6798, 0.0943], ["O", 0.4624, 0.2066, 0.7515], ["Sr", 0.8784, 0.8236, 0.4431], ["Sr", 0.2573, 0.0746, 0.3854], ["O", 0.6011, 0.7168, 0.7612], ["Hf", 0.199, 0.3506, 0.4269], ["O", 0.0023, 0.7209, 0.319], ["O", 0.6532, 0.1547, 0.4879], ["O", 0.6815, 0.4754, 0.4324], ["Sr", 0.5046, 0.8746, 0.8564], ["O", 0.5458, 0.8236, 0.0657], ["O", 0.7633, 0.5083, 0.8872], ["Sr", 0.9484, 0.8337, 0.9572], ["Sr", 0.1985, 0.7213, 0.8794], ["Hf", 0.6415, 0.4216, 0.9594], ["Hf", 0.3942, 0.6358, 0.4099], ["O", 0.1676, 0.6565, 0.6504], ["O", 0.1555, 0.1424, 0.7605], ["O", 0.1472, 0.3663, 0.2672], ["Sr", 0.6811, 0.4826, 0.2294], ["O", 0.2978, 0.389, 0.6571], ["Sr", 0.1898, 0.5606, 0.1319], ["Sr", 0.1321, 0.6454, 0.4476], ["O", 0.587, 0.5356, 0.0605], ["O", 0.7808, 0.6712, 0.5818], ["O", 0.2776, 0.9839, 0.5711], ["O", 0.1161, 0.881, 0.757], ["O", 0.108, 0.213, 0.4713], ["O", 0.64, 0.8106, 0.4934], ["O", 0.8634, 0.2881, 0.3874], ["Sr", 0.2231, 0.0101, 0.8787], ["Hf", 0.1928, 0.3008, 0.1133], ["O", 0.5348, 0.6584, 0.318], ["O", 0.6049, 0.2821, 0.3177], ["O", 0.4776, 0.0029, 0.3485], ["Hf", 0.7173, 0.3116, 0.4535], ["O", 0.3411, 0.8166, 0.7544], ["O", 0.5463, 0.4599, 0.818], ["Sr", 0.1509, 0.8085, 0.2004], ["O", 0.9152, 0.1724, 0.7102], ["Hf", 0.172, 0.4936, 0.6939], ["Sr", 0.461, 0.2807, 0.1761], ["O", 0.0087, 0.677, 0.862], ["Sr", 0.0269, 0.2452, 0.8582], ["O", 0.518, 0.2915, 0.9829], ["O", 0.1082, 0.4552, 0.5254], ["Sr", 0.4278, 0.9772, 0.1331], ["Sr", 0.4255, 0.6342, 0.7119], ["O", 0.0773, 0.8312, 0.5312], ["Sr", 0.6959, 0.6987, 0.9468], ["O", 0.0396, 0.4225, 0.7606], ["Sr", 0.3715, 0.3807, 0.8618], ["O", 0.3227, 0.4873, 0.4266], ["O", 0.107, 0.9402, 0.0395], ["O", 0.2784, 0.73, 0.0588], ["O", 0.955, 0.1464, 0.1553], ["O", 0.7382, 0.3355, 0.073], ["Sr", 0.6984, 0.5149, 0.6989], ["Hf", 0.1019, 0.0718, 0.1332], ["Sr", 0.4606, 0.3838, 0.5349], ["Hf", 0.7116, 0.8242, 0.6729], ["O", 0.0697, 0.3899, 0.0503], ["Hf", 0.2204, 0.836, 0.627], ["Sr", 0.9543, 0.5174, 0.9432], ["O", 0.152, 0.1765, 0.0041], ["O", 0.416, 0.0374, 0.9442], ["O", 0.3171, 0.3947, 0.0784], ["Sr", 0.9579, 0.3243, 0.5907], ["Sr", 0.4773, 0.9173, 0.5376], ["O", 0.5673, 0.1111, 0.1633], ["Sr", 0.661, 0.8366, 0.2338], ["O", 0.6024, 0.9467, 0.6949]]}, "structure_after_r2scan": {"lattice_angstrom": [[12.059, -0.581, 0.254], [-0.581, 12.147, -0.002], [0.254, -0.002, 11.747]], "sites_fractional": [["O", 0.066, 0.9839, 0.2994], ["Sr", 0.9426, 0.3617, 0.2451], ["O", 0.8758, 0.5217, 0.1588], ["O", 0.5422, 0.5815, 0.5296], ["Sr", 0.2743, 0.1744, 0.6567], ["Sr", 0.9715, 0.7086, 0.6856], ["O", 0.6256, 0.1081, 0.8939], ["Sr", 0.6926, 0.1413, 0.6957], ["O", 0.3604, 0.7426, 0.5239], ["O", 0.6526, 0.3234, 0.6017], ["Hf", 0.5797, 0.1086, 0.3], ["O", 0.8381, 0.7759, 0.0885], ["Sr", 0.8485, 0.0798, 0.3782], ["O", 0.3496, 0.267, 0.4255], ["O", 0.8079, 0.7077, 0.3132], ["Hf", 0.6908, 0.6518, 0.435], ["Hf", 0.4839, 0.1477, 0.9551], ["Sr", 0.7394, 0.1538, 0.0604], ["O", 0.7031, 0.0302, 0.238], ["Sr", 0.4564, 0.6423, 0.1068], ["O", 0.8452, 0.8552, 0.7595], ["O", 0.8471, 0.9447, 0.5328], ["Sr", 0.9809, 0.0074, 0.6806], ["Hf", 0.924, 0.6751, 0.18], ["O", 0.3234, 0.6741, 0.2895], ["O", 0.215, 0.1765, 0.2246], ["O", 0.272, 0.5404, 0.8328], ["O", 0.0596, 0.6996, 0.0713], ["O", 0.3867, 0.1801, 0.8277], ["Sr", 0.956, 0.8282, 0.4175], ["Sr", 0.2392, 0.0738, 0.4025], ["O", 0.6268, 0.7312, 0.7466], ["Hf", 0.2127, 0.3551, 0.4437], ["O", 0.0463, 0.6879, 0.2984], ["O", 0.6566, 0.1356, 0.4509], ["O", 0.7175, 0.4777, 0.4151], ["Sr", 0.5262, 0.8894, 0.8531], ["O", 0.5716, 0.8107, 0.0497], ["O", 0.7581, 0.4953, 0.845], ["Sr", 0.9707, 0.8425, 0.9399], ["Sr", 0.2027, 0.7117, 0.894], ["Hf", 0.6296, 0.4223, 0.9359], ["Hf", 0.4272, 0.6397, 0.4106], ["O", 0.1691, 0.6504, 0.6682], ["O", 0.1196, 0.1283, 0.7702], ["O", 0.1454, 0.3846, 0.2913], ["Sr", 0.6833, 0.4753, 0.2054], ["O", 0.2848, 0.3777, 0.6561], ["Sr", 0.1855, 0.5756, 0.1585], ["Sr", 0.1667, 0.64, 0.4523], ["O", 0.6108, 0.5467, 0.0357], ["O", 0.797, 0.6861, 0.5648], ["O", 0.2969, 0.9831, 0.5853], ["O", 0.1248, 0.8657, 0.7753], ["O", 0.1272, 0.2157, 0.5024], ["O", 0.6359, 0.7997, 0.4743], ["O", 0.8601, 0.2793, 0.4256], ["Sr", 0.2246, 0.0283, 0.893], ["Hf", 0.1803, 0.3182, 0.1278], ["O", 0.5669, 0.6405, 0.2981], ["O", 0.6064, 0.2871, 0.3017], ["O", 0.4479, 0.0059, 0.3383], ["Hf", 0.7035, 0.3098, 0.4441], ["O", 0.3543, 0.81, 0.7613], ["O", 0.5303, 0.4584, 0.7989], ["Sr", 0.1687, 0.827, 0.1869], ["O", 0.8828, 0.1686, 0.7359], ["Hf", 0.1752, 0.4881, 0.7037], ["Sr", 0.4246, 0.2907, 0.2108], ["O", 0.9417, 0.6645, 0.8708], ["Sr", 0.0154, 0.2363, 0.8814], ["O", 0.4971, 0.3109, 0.0017], ["O", 0.1129, 0.4542, 0.5367], ["Sr", 0.4335, 0.9128, 0.138], ["Sr", 0.4407, 0.6429, 0.7106], ["O", 0.1063, 0.8145, 0.5334], ["Sr", 0.7328, 0.6951, 0.9149], ["O", 0.0414, 0.4103, 0.7772], ["Sr", 0.3562, 0.3749, 0.8774], ["O", 0.3356, 0.4977, 0.439], ["O", 0.1015, 0.959, 0.0556], ["O", 0.3045, 0.7482, 0.0641], ["O", 0.9423, 0.16, 0.1715], ["O", 0.7383, 0.3461, 0.0353], ["Sr", 0.6891, 0.5185, 0.6696], ["Hf", 0.0807, 0.0827, 0.1601], ["Sr", 0.4623, 0.3895, 0.5548], ["Hf", 0.729, 0.8389, 0.6362], ["O", 0.0635, 0.3997, 0.0704], ["Hf", 0.235, 0.8344, 0.6453], ["Sr", 0.927, 0.4879, 0.945], ["O", 0.1525, 0.191, 0.0189], ["O", 0.3991, 0.0007, 0.975], ["O", 0.3123, 0.4193, 0.0986], ["Sr", 0.9725, 0.3002, 0.6016], ["Sr", 0.4881, 0.9235, 0.5251], ["O", 0.5252, 0.13, 0.1361], ["Sr", 0.6897, 0.826, 0.2096], ["O", 0.6227, 0.9519, 0.6719]]}, "run_times": ["r²SCAN and HSE06 on the channel's crystal in our DFT code (4 atoms): 11 s on 16 vCPUs (Intel Xeon).", "melt and quench of the insulator on the channel with PET-MAD, 10 runs (283 atoms): 1,116 to 3,912 s each on 16 vCPUs (AMD EPYC).", "r²SCAN relaxation of the stack in our DFT code, 10 runs (373 atoms): 439 to 1,441 s each on 16 vCPUs (Intel Xeon).", "melt, quench and vibrations of the glass with PET-MAD, on its energy's gradient, 6 runs (99 atoms): 1,680 to 2,573 s each on 4 vCPUs (Intel Xeon).", "r²SCAN relaxation of the glass in our DFT code, 6 runs (99 atoms): 107 to 550 s each on 16 vCPUs (AMD EPYC).", "levels of the glass in our DFT code, once with HSE06 and twice with dielectric-dependent PBE0, 6 runs (99 atoms): 433 to 685 s each on 16 vCPUs (AMD EPYC, Intel Xeon)."]}